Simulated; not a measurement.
{"formula": "YCu2Ga", "space_group": "P6_3/mmc", "property": "plasma frequency and Fermi velocity", "method": {"name": "r²SCAN", "program": "The DFT code and BoltzTraP2 26.3.1", "known_error": "In our tests on 28 metals, its plasma frequencies missed the measured ones by 13% in the median and were mostly too high, most of all in the magnets Fe and FeSn, at 1.7 and 2.6 times the measured."}, "notes": ["BoltzTraP2 interpolated the bands from 150 irreducible k-points. The sums over the Fermi surface are at 300 K, without spin–orbit coupling. The plasma frequency is Drude's, unscreened. All electrons are taken to have one mean free path λ, which isn't calculated. Correlations that make electrons heavier are left out."], "structure": {"cell": {"a": 4.245, "c": 8.729}, "sites": [["Y", "2c", "1/3", "2/3", 0.25], ["Cu", "4f", "1/3", "2/3", 0.5748], ["Ga", "2a", 0, 0, 0]], "relaxed_in": "r²SCAN", "starting_structure": "a calculated one from the Alexandria database"}, "values": {"plasma_frequency_eV": 5.02, "rms_fermi_velocity_1e5_m_per_s": 5.3, "resistivity_times_mean_free_path_1e-16_ohm_m2": 11.9, "lowest_plasma_frequency_eV": 3.57, "highest_plasma_frequency_eV": 5.6, "resistivity_times_mean_free_path_along_best_axis_1e-16_ohm_m2": 10.4, "resistivity_times_mean_free_path_along_worst_axis_1e-16_ohm_m2": 16.5}, "ground_state": {"method": "r²SCAN", "program": "dft", "energy_above_hull_meV_per_atom": 56, "magnetic_order": "none"}, "notes_on_the_results": {"notes": ["The plasma frequency is 5.60 eV in the ab plane and 3.57 along c, with a root mean square of 5.02. On their own k-mesh, these sums have 0.58 states per eV and atom at the Fermi level.", "The resistivity times λ is 10.4 × 10⁻¹⁶ Ω m² in the ab plane and 16.5 along c, with a harmonic mean of 11.9."]}, "run_times": {"this_property": ["r²SCAN single point with band energies, 2 runs (8 atoms, 405 k-points): 18 s (bands at 64 k-points) and 26 s (bands at 150 k-points) on 4 vCPUs (AMD EPYC).", "r²SCAN single point with band energies (8 atoms, 405 k-points, bands at 320 k-points): 15 s on 16 vCPUs (Intel Xeon).", "BoltzTraP2, band interpolation and Boltzmann transport, 2 runs (8 atoms, 6 bands): 6 s (64 irreducible k-points) and 6 s (150 irreducible k-points) on 4 vCPUs (AMD EPYC).", "Together these used 7.7 vCPU-minutes."]}}